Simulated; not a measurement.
{"formula": "Hf7Co2As2", "space_group": "Imm2", "property": "magnetic ground state among collinear orders", "method": {"name": "r²SCAN", "program": "dft", "known_error": "On metals of V to Ni other than oxides and halides in our tests, it told rightly whether a magnet has a net moment or is an antiferromagnet in 82 of 96, made strong magnets' net moments 14% too large on average, and gave moments to 13 of 22 that have no magnetic order. Its competing phases and elements may have used any of our builds. Put on one zero, their energies agreed within 0.13 meV per atom in nine of ten, but about one magnetic run in fifty ended in another state."}, "notes": ["The values leave out spin–orbit coupling.", "r²SCAN puts the magnetic metals Cr, Fe and Co too low in energy beside many of their compounds, so one that has been made can seem unstable, most of all where that element is among its competing phases."], "structure": {"cell": {"a": 3.508, "b": 13.734, "c": 8.587}, "sites": [["Hf", "2a", 0, 0, 0], ["Hf", "4d", 0, 0.1256, 0.4123], ["Hf", "4d", 0, 0.3168, 0.622], ["Hf", "4d", 0, 0.3588, 0.2613], ["Co", "4d", 0, 0.2384, 0.9298], ["As", "2a", 0, 0, 0.6621], ["As", "2b", 0, 0.5, 0.7556]], "relaxed_in": "r²SCAN", "starting_structure": "a calculated one from the Alexandria database"}, "values": {"magnetic_order": "none", "kind_of_order_is_decided_in_this_method": true, "net_moment_μB_per_formula_unit": 0.0}, "ground_state": {"method": "r²SCAN", "program": "dft", "energy_above_hull_meV_per_atom": 46}, "notes_on_the_results": {"notes": ["No lower state came from starting with parallel or opposed spins."]}}